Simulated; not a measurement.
{"series": "The ions of TaHₙCl3, in the gas", "what_changes": "the number of H ligands, n", "about": "These values are gathered from the members' own records, and the series may have further members that aren't given here. A pair of members is compared in the methods that have both. The methods disagree on it if two put it in opposite orders, each by more than any stated margin, and it's otherwise too close to tell if one is within that margin. Signs are counted likewise. A percentage is null where the mean size is within the margin. Agreement between methods doesn't show that they're right.", "quantities": [{"quantity": "the vertical ionisation energy, in eV", "methods_and_checks": ["Single points in PySCF, in a triple-zeta basis with diffuse functions (quadruple zeta for CCSD(T)), on ωB97X-D3(BJ) structures, with a shared spin–orbit shift and, unless the value is vertical, zero-point energy. A member may never have been made. The check that follows covers only the members that are marked as within it. On 24 measured vertical ionisation energies of transition metals' compounds (d⁰ and d¹⁰ halides and oxides, metallocenes and two carbonyls), ωB97M-V is off by a mean of 0.22 eV (2.3%), which passes the limit of 5% that was set beforehand, as do its trends."], "members": [{"member": "TaCl3", "note": "The methods disagree on the spin of TaCl3: the triplet is lower in PBE0-D3(BJ), by up to 0.03 eV. The relaxed TaCl3 is taken as the singlet in every method. In ωB97M-V, TaCl3 is a mixture of spins (⟨S²⟩ is 0.43, against 0.00 for a pure singlet), and no energy is corrected for that.", "ωB97M-V": 7.82, "PBE0-D3(BJ)": 7.65, "r²SCAN-D4": 7.6, "B2GP-PLYP-D3(BJ)": 7.61, "CCSD(T)": 7.68}, {"member": "TaHCl3", "ωB97M-V": 7.84, "PBE0-D3(BJ)": 7.75, "r²SCAN-D4": 7.64, "B2GP-PLYP-D3(BJ)": 7.62, "CCSD(T)": 7.67}, {"member": "TaH2Cl3", "ωB97M-V": 10.72, "PBE0-D3(BJ)": 10.45, "r²SCAN-D4": 10.25, "B2GP-PLYP-D3(BJ)": 10.59, "CCSD(T)": 10.69}], "agreement": {"margin": 0.05, "all methods": {"on_each_member's_sign": {"agree": 3, "disagree": 0}, "on_each_pair's_order": {"agree": 2, "disagree": 0, "too_close_to_tell": 1}}, "PBE0-D3(BJ) against ωB97M-V": {"on_each_member's_sign": {"agree": 3, "disagree": 0}, "on_each_pair's_order": {"agree": 2, "disagree": 0, "too_close_to_tell": 1}, "mean_difference": -0.177, "mean_absolute_difference_as_percent_of_the_mean_size": 2.0, "mean_absolute_difference_in_changes_between_members_as_percent_of_their_mean_size": 6.2}, "r²SCAN-D4 against ωB97M-V": {"on_each_member's_sign": {"agree": 3, "disagree": 0}, "on_each_pair's_order": {"agree": 2, "disagree": 0, "too_close_to_tell": 1}, "mean_difference": -0.297, "mean_absolute_difference_as_percent_of_the_mean_size": 3.4, "mean_absolute_difference_in_changes_between_members_as_percent_of_their_mean_size": 9.3}, "B2GP-PLYP-D3(BJ) against ωB97M-V": {"on_each_member's_sign": {"agree": 3, "disagree": 0}, "on_each_pair's_order": {"agree": 2, "disagree": 0, "too_close_to_tell": 1}, "mean_difference": -0.187, "mean_absolute_difference_as_percent_of_the_mean_size": 2.1, "mean_absolute_difference_in_changes_between_members_as_percent_of_their_mean_size": 3.1}, "CCSD(T) against ωB97M-V": {"on_each_member's_sign": {"agree": 3, "disagree": 0}, "on_each_pair's_order": {"agree": 2, "disagree": 0, "too_close_to_tell": 1}, "mean_difference": -0.113, "mean_absolute_difference_as_percent_of_the_mean_size": 1.3, "mean_absolute_difference_in_changes_between_members_as_percent_of_their_mean_size": 4.8}}}, {"quantity": "the adiabatic ionisation energy, in eV", "methods_and_checks": ["Single points in PySCF, in a triple-zeta basis with diffuse functions (quadruple zeta for CCSD(T)), on ωB97X-D3(BJ) structures, with a shared spin–orbit shift and, unless the value is vertical, zero-point energy. A member may never have been made. Each ion has the lowest form that any start reached. Other isomers weren't searched for, and may lie lower. The check that follows covers only the members that are marked as within it. On 23 measured adiabatic ionisation energies of transition metals' compounds (small oxides, carbonyls, Cp compounds and three monofluorides), ωB97M-V is off by a mean of 0.22 eV (2.9%), which passes the limit of 5% that was set beforehand, as do its trends."], "members": [{"member": "TaCl3", "note": "The methods disagree on the spin of TaCl3: the triplet is lower in PBE0-D3(BJ), by up to 0.03 eV. The relaxed TaCl3 is taken as the singlet in every method. In ωB97M-V, TaCl3 is a mixture of spins (⟨S²⟩ is 0.43, against 0.00 for a pure singlet), and no energy is corrected for that.", "ωB97M-V": 7.69, "PBE0-D3(BJ)": 7.52, "r²SCAN-D4": 7.49, "B2GP-PLYP-D3(BJ)": 7.5, "CCSD(T)": 7.59}, {"member": "TaHCl3", "ωB97M-V": 7.44, "PBE0-D3(BJ)": 7.35, "r²SCAN-D4": 7.27, "B2GP-PLYP-D3(BJ)": 7.26, "CCSD(T)": 7.34}, {"member": "TaH2Cl3", "note": "TaH2Cl3⁺ has 1 new H–H contact at a bonding distance (0.77 Å). So this value isn't comparable with an intact ion's.", "ωB97M-V": 8.45, "PBE0-D3(BJ)": 8.42, "r²SCAN-D4": 8.39, "B2GP-PLYP-D3(BJ)": 8.4, "CCSD(T)": 8.47}], "agreement": {"margin": 0.05, "all methods": {"on_each_member's_sign": {"agree": 3, "disagree": 0}, "on_each_pair's_order": {"agree": 3, "disagree": 0}}, "PBE0-D3(BJ) against ωB97M-V": {"on_each_member's_sign": {"agree": 3, "disagree": 0}, "on_each_pair's_order": {"agree": 3, "disagree": 0}, "mean_difference": -0.0967, "mean_absolute_difference_as_percent_of_the_mean_size": 1.2, "mean_absolute_difference_in_changes_between_members_as_percent_of_their_mean_size": 13.9}, "r²SCAN-D4 against ωB97M-V": {"on_each_member's_sign": {"agree": 3, "disagree": 0}, "on_each_pair's_order": {"agree": 3, "disagree": 0}, "mean_difference": -0.143, "mean_absolute_difference_as_percent_of_the_mean_size": 1.8, "mean_absolute_difference_in_changes_between_members_as_percent_of_their_mean_size": 13.9}, "B2GP-PLYP-D3(BJ) against ωB97M-V": {"on_each_member's_sign": {"agree": 3, "disagree": 0}, "on_each_pair's_order": {"agree": 3, "disagree": 0}, "mean_difference": -0.14, "mean_absolute_difference_as_percent_of_the_mean_size": 1.8, "mean_absolute_difference_in_changes_between_members_as_percent_of_their_mean_size": 13.9}, "CCSD(T) against ωB97M-V": {"on_each_member's_sign": {"agree": 3, "disagree": 0}, "on_each_pair's_order": {"agree": 3, "disagree": 0}, "mean_difference": -0.06, "mean_absolute_difference_as_percent_of_the_mean_size": 0.9, "mean_absolute_difference_in_changes_between_members_as_percent_of_their_mean_size": 11.9}}}, {"quantity": "the adiabatic electron affinity, in eV", "methods_and_checks": ["Single points in PySCF, in a triple-zeta basis with diffuse functions (quadruple zeta for CCSD(T)), on ωB97X-D3(BJ) structures, with a shared spin–orbit shift and, unless the value is vertical, zero-point energy. A member may never have been made. Each ion has the lowest form that any start reached. Other isomers weren't searched for, and may lie lower. The check that follows covers only the members that are marked as within it. On 36 measured adiabatic electron affinities of transition metals' compounds (mostly oxides and carbonyls, with only two halides), ωB97M-V is off by a mean of 0.20 eV (9.8%), which passes the limit of 12% that was set beforehand, as do its trends."], "members": [{"member": "TaCl3", "note": "The methods disagree on the spin of TaCl3: the triplet is lower in PBE0-D3(BJ), by up to 0.03 eV. The relaxed TaCl3 is taken as the singlet in every method. In ωB97M-V, TaCl3 is a mixture of spins (⟨S²⟩ is 0.43, against 0.00 for a pure singlet), and no energy is corrected for that. Its own record has more doubts.", "ωB97M-V": 1.27, "PBE0-D3(BJ)": 1.42, "r²SCAN-D4": 1.28, "B2GP-PLYP-D3(BJ)": 1.24, "CCSD(T)": 1.3}, {"member": "TaHCl3", "ωB97M-V": 1.72, "PBE0-D3(BJ)": 1.63, "r²SCAN-D4": 1.57, "B2GP-PLYP-D3(BJ)": 1.57, "CCSD(T)": 1.65}, {"member": "TaH2Cl3", "ωB97M-V": 1.94, "PBE0-D3(BJ)": 1.77, "r²SCAN-D4": 1.66, "B2GP-PLYP-D3(BJ)": 1.74, "CCSD(T)": 1.83}], "agreement": {"margin": 0.05, "all methods": {"on_each_member's_sign": {"agree": 3, "disagree": 0}, "on_each_pair's_order": {"agree": 3, "disagree": 0}}, "PBE0-D3(BJ) against ωB97M-V": {"on_each_member's_sign": {"agree": 3, "disagree": 0}, "on_each_pair's_order": {"agree": 3, "disagree": 0}, "mean_difference": -0.0367, "mean_absolute_difference_as_percent_of_the_mean_size": 8.3, "mean_absolute_difference_in_changes_between_members_as_percent_of_their_mean_size": 47.8}, "r²SCAN-D4 against ωB97M-V": {"on_each_member's_sign": {"agree": 3, "disagree": 0}, "on_each_pair's_order": {"agree": 3, "disagree": 0}, "mean_difference": -0.14, "mean_absolute_difference_as_percent_of_the_mean_size": 8.9, "mean_absolute_difference_in_changes_between_members_as_percent_of_their_mean_size": 43.3}, "B2GP-PLYP-D3(BJ) against ωB97M-V": {"on_each_member's_sign": {"agree": 3, "disagree": 0}, "on_each_pair's_order": {"agree": 3, "disagree": 0}, "mean_difference": -0.127, "mean_absolute_difference_as_percent_of_the_mean_size": 7.7, "mean_absolute_difference_in_changes_between_members_as_percent_of_their_mean_size": 25.4}, "CCSD(T) against ωB97M-V": {"on_each_member's_sign": {"agree": 3, "disagree": 0}, "on_each_pair's_order": {"agree": 3, "disagree": 0}, "mean_difference": -0.05, "mean_absolute_difference_as_percent_of_the_mean_size": 4.3, "mean_absolute_difference_in_changes_between_members_as_percent_of_their_mean_size": 20.9}}}, {"quantity": "the peak of the total cross section for ionisation by electrons, in Å²", "methods_and_checks": ["The binary-encounter-Bethe (BEB) model, on PySCF's Hartree–Fock orbitals with its threshold moved to DFT's ionisation energy, or on G₀W₀'s levels from ωB97X-D3(BJ). Both have core potentials beyond Ne. On 1 measured peak cross section of a transition metal's compound, BEB on Hartree–Fock's levels is off by 0.30 Å² (2.0%), but that is too few to judge."], "members": [{"member": "TaCl3", "note": "The methods disagree on the spin of TaCl3: the triplet is lower in PBE0-D3(BJ), by up to 0.03 eV. The relaxed TaCl3 is taken as the singlet in every method. In ωB97M-V, TaCl3 is a mixture of spins (⟨S²⟩ is 0.43, against 0.00 for a pure singlet), and no energy is corrected for that.", "BEB on Hartree–Fock's levels": 13.6, "BEB on G₀W₀'s levels": 15.2}, {"member": "TaHCl3", "BEB on Hartree–Fock's levels": 13.5, "BEB on G₀W₀'s levels": 15.4}, {"member": "TaH2Cl3", "BEB on Hartree–Fock's levels": 13.6, "BEB on G₀W₀'s levels": 15.5}], "agreement": {"BEB on G₀W₀'s levels against BEB on Hartree–Fock's levels": {"on_each_member's_sign": {"agree": 3, "disagree": 0}, "on_each_pair's_order": {"agree": 1, "disagree": 1, "too_close_to_tell": 1}, "mean_difference": 1.8, "mean_absolute_difference_as_percent_of_the_mean_size": 13.3, "mean_absolute_difference_in_changes_between_members_as_percent_of_their_mean_size": 300.0}}}, {"quantity": "the mean static electronic polarisability, in Å³", "methods_and_checks": ["ωB97M-V without its VV10 term, in PySCF, with all electrons in x2c-TZVPPall and diffuse functions. The polarisability is the electronic part alone, from the dipole in small static fields. The check that follows covers only the members that are marked as within it. On 16 measured polarisabilities (of hydrides, halides, three metallocenes and OsO4), ωB97M-V is off by a mean of 0.31 Å³ (3.6%), which passes the limit of 6% that was set beforehand, as do its trends."], "members": [{"member": "TaCl3", "note": "The methods disagree on the spin of TaCl3: the triplet is lower in PBE0-D3(BJ), by up to 0.03 eV. The relaxed TaCl3 is taken as the singlet in every method. In ωB97M-V, TaCl3 is a mixture of spins (⟨S²⟩ is 0.43, against 0.00 for a pure singlet), and no energy is corrected for that.", "ωB97M-V": 13.2}, {"member": "TaHCl3", "ωB97M-V": 13.0}, {"member": "TaH2Cl3", "ωB97M-V": 13.2}]}]}